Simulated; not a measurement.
{"formula": "SrPtSn", "space_group": "Pnma", "property": "band gap", "method": {"name": "HSE06, without phonons or spin–orbit coupling", "program": "dft", "known_error": "In our tests HSE06 closed several narrow gaps, of up to 0.3 eV, and an optical one of 0.75 eV. A zero can also be false where the real crystal has a lower symmetry."}, "caution": "The crystal's structure or ground state is in some doubt; see the notes after the results.", "structure": {"cell": {"a": 7.698, "b": 4.74, "c": 8.023}, "sites": [["Sr", "4c", 0.0202, 0.25, 0.1826], ["Pt", "4c", 0.2999, 0.25, 0.894], ["Sn", "4c", 0.1626, 0.25, 0.5755]], "relaxed_in": "r²SCAN", "starting_structure": "a measured one from the Crystallography Open Database"}, "values": {"band_gap_eV": 0.0, "band_gap_with_spin_orbit_eV": null}, "ground_state": {"method": "r²SCAN", "program": "dft", "energy_above_hull_meV_per_atom": 0, "band_gap_eV": 0.0, "band_gap_with_spin_orbit_eV": 0.0, "magnetic_order": "none"}, "notes_on_the_results": {"notes": ["HSE06 with spin–orbit coupling wasn't run, since so plain a metal would have no gap with it either.", "The remaining notes are on the crystal's structure and ground state.", "Learned potentials relaxed some other structures of this formula and put them higher, and DFT didn't calculate them, so one may still be lower."]}, "run_times": {"this_property": ["HSE06 single point with band energies (12 atoms, 54 k-points, bands at 5 k-points): 2.1 min on 16 vCPUs (AMD EPYC)."]}}